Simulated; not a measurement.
{"formula": "Sr2TeSe", "space_group": "R3m", "property": "orbital make-up of the electronic states", "method": {"name": "r²SCAN+rVV10, with Löwdin's projections of the states", "program": "our DFT code", "known_error": "In our tests on 61 crystals, our DFT code and VASP agreed within 0.05 eV on a centre and 1 point on a share nine times in ten, but another choice of orbitals often changes a share by 10 to 60% of itself, and typically moves a centre by 0.1 eV, or by 0.3 for an early metal's d and 0.7 for a metal's p."}, "notes": ["Our DFT code projects the states on free atoms' orbitals, made orthogonal by Löwdin's method, and our own script averages over energy, so counts and shares are approximate.", "A shell's centre is the mean energy of the middle 80% of its filled states, over all its element's atoms, and its marks are the means around their 10% and 90% points. Its count includes its share of the bonds, so a formally empty shell has one too.", "Energies are from the valence-band top, and states are counted down to −17 eV. A shell may have gaps between its marks, so its centre is a mean and needn't be a level. Weight in a distant band can pull a mark far out, and the centre too.", "The shares of the highest filled and the lowest empty state are means over any states that are degenerate with them. Those within 0.3 eV can differ, since a flatter band nearby can outweigh that state.", "The rest of the states lies in shells that aren't named, such as most elements' outer s, or in no orbital, as between the atoms. Most metals' empty p shells aren't projected on, so their neighbours' counts and shares take in part of that weight.", "The empty d shell of Sr is projected on for the shares, and not for the counts.", "The d shell of Sr is wide enough to take in part of the neighbours' states, so its weight in the filled states can be too high.", "These states are calculated without spin–orbit coupling, which would split Se 4p and Te 5p.", "The remaining notes are on the crystal's structure and ground state.", "The gap in r²SCAN+rVV10 is typically 20 to 30% too narrow, by our tests.", "With spin–orbit coupling a gap in r²SCAN+rVV10 is usually too narrow, so it needn't be nearer the real one than the gap without."], "caution": "The crystal's structure or ground state is in some doubt; see the notes after the results.", "values": {"filled_shells": {"Te 5s": {"electrons_per_atom": 1.8, "centre_eV": -9.63, "lower_mark_eV": -9.8, "upper_mark_eV": -9.5}, "Te 5p": {"electrons_per_atom": 5.4, "centre_eV": -1.18, "lower_mark_eV": -2.3, "upper_mark_eV": -0.4}, "Se 4p": {"electrons_per_atom": 5.4, "centre_eV": -1.92, "lower_mark_eV": -2.7, "upper_mark_eV": -1.1}}, "shares_within_0.3_eV_of_the_valence_band_top_percent": {"Te 5p": 79, "Sr 4d": 15, "Se 4p": 5, "the rest": 1}, "shares_within_0.3_eV_of_the_conduction_band_bottom_percent": {"Sr 4d": 89, "Te 5p": 2, "Se 4p": 1, "the rest": 7}, "shares_of_the_highest_filled_state_percent": {"Te 5p": 79, "Sr 4d": 12, "Se 4p": 8, "the rest": 1}, "shares_of_the_lowest_empty_state_percent": {"Sr 4d": 93, "the rest": 6}}, "structure": {"cell": {"a": 4.475, "c": 23.44}, "sites": [["Sr", "3a", 0, 0, 0], ["Sr", "3a", 0, 0, 0.1783], ["Te", "3a", 0, 0, 0.4212], ["Se", "3a", 0, 0, 0.5907]], "relaxed_in": "r²SCAN+rVV10", "starting_structure": "a calculated one from the Alexandria database"}, "ground_state": {"method": "r²SCAN+rVV10", "program": "our DFT code", "energy_above_hull_meV_per_atom": 97, "magnetic_order": "none"}, "notes_on_the_results": {"notes": ["The remaining notes are on the crystal's structure and ground state.", "Another structure of this formula, one from Alexandria in space group R-3m, lies 80 meV per atom below the crystal."]}, "run_times": {"this_property": ["Our DFT code, r²SCAN+rVV10 single point with density of states, 2 runs (4 atoms, 7×7×7 k-mesh, 15×15×15 k-mesh for the density of states): 31 to 36 s each on 16 vCPUs (Intel Xeon).", "Of these, the runs added for the analysis of the shells (methods run: r²SCAN+rVV10) used 9.6 vCPU-minutes.", "Of these, the runs added for the analysis of the band edges (methods run: r²SCAN+rVV10) used 8.3 vCPU-minutes.", "A calculation may also rest on runs that weren't added for it."]}}